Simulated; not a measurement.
{"formula": "TaS4", "space_group": "C2/c", "property": "surface energy and band edges", "of": {"face": "(1 1 -1)", "termination": "3 S, with S at 0.54 Å beneath it as cut"}, "method": {"name": "r²SCAN+rVV10 on a slab, with HSE06 for the band edges that are marked so", "program": "dft", "known_error": "In our tests on ten faces, ionisation energies were on average 0.4 eV off in HSE06 and 0.8 in r²SCAN, and up to 1.1 and 1.7 too low (MgO), and seven faces' affinities 0.3 and 0.4 eV off on average, and up to 0.9 and 1.2; the surface energy is untested."}, "notes": ["Layers, chains or molecules can stay where the learned potential left them, with forces under the limit, so the outer atoms' moves are unsure.", "The cut breaks no bond between nearest neighbours.", "The slab is bare and stoichiometric. A learned potential (PET-OMat) chose its cut and starting positions, from which r²SCAN+rVV10 relaxed it, with its middle held. A reconstruction may have been missed.", "The values leave out spin–orbit coupling."], "caution": "The crystal's structure or ground state is in some doubt; see the notes after the results.", "structure": {"cell": {"a": 13.275, "b": 10.452, "c": 7.011, "beta": 113.38}, "sites": [["Ta", "8f", 0.1327, 0.2486, 0.3824], ["S", "8f", 0.0094, 0.3474, 0.0191], ["S", "8f", 0.0291, 0.1504, 0.037], ["S", "8f", 0.228, 0.1907, 0.7578], ["S", "8f", 0.2476, 0.0594, 0.5538]], "relaxed_in": "r²SCAN+rVV10", "starting_structure": "a guess, made by putting other elements into another crystal's structure, and relaxing or resizing it with learned potentials", "slab": {"atoms": 60, "thickness_A": 17.3, "surface_cell": {"a": 8.45, "b": 9.14, "gamma": 91.3}}}, "values": {"surface_energy_J_per_m2": 0.16, "ionisation_energy_eV": 4.53, "electron_affinity_eV": 3.88, "ionisation_energy_hse06_eV": 4.75, "electron_affinity_hse06_eV": 3.45, "gap_at_face_eV": 0.65, "tensile_surface_stress_averaged_over_directions_N_per_m": 0.0, "outer_atoms_move_out_from_slab_middle_A": {"S": 0.0}}, "ground_state": {"method": "r²SCAN+rVV10", "program": "dft", "energy_above_hull_meV_per_atom": 67, "magnetic_order": "none"}, "notes_on_the_results": {"notes": ["The remaining notes are on the crystal's structure and ground state.", "Learned potentials relaxed some other structures of this formula and put them higher, and DFT didn't calculate them, so one may still be lower.", "At its size, the gap in r²SCAN+rVV10 is typically 20 to 40% too narrow, by our tests, and can be under half the real one."]}, "run_times": {"this_property": ["The learned potential PET-OMat, first guess at the structure, which DFT may not use (20 atoms): 17 s on 4 vCPUs (AMD EPYC).", "The learned potential PET-OMat, screening and relaxations of candidate slabs, 3 runs (at most 128 atoms): from 1.8 min (1 face) to 7.5 min (13 faces) on 16 vCPUs (AMD EPYC), summing to 12 min.", "r²SCAN+rVV10 relaxation in a fixed cell, 6 runs (cell with vacuum): from 33 s (40 atoms, 9 k-points, 7 steps) to 84 s (120 atoms, 6 k-points, 4 steps) on 16 vCPUs (AMD EPYC), summing to 5.2 min.", "r²SCAN+rVV10 single point, 12 runs: from 12 s (20 atoms, 84 k-points) to 66 s (120 atoms, 9 k-points, cell with vacuum) on 16 vCPUs (AMD EPYC), summing to 5.6 min.", "r²SCAN+rVV10 single point with band energies, 4 runs: from 7 s (20 atoms, 45 k-points, bands at 1 k-point) to 2.6 min (120 atoms, 9 k-points, bands at 12 k-points, cell with vacuum) on 16 vCPUs (AMD EPYC), summing to 5.0 min.", "r²SCAN+rVV10 single point with band energies (20 atoms, 36 k-points, bands at 1 k-point): 18 s on 4 vCPUs (AMD EPYC).", "HSE06 single point with band energies (20 atoms, 36 k-points, bands at 5 k-points): 28 s on 32 vCPUs (AMD EPYC).", "HSE06 single point, 3 runs (cell with vacuum): from 59 s (40 atoms, 4 k-points) to 4.2 min (80 atoms, 4 k-points) on 16 vCPUs (AMD EPYC), summing to 7.5 min.", "Together these used 9.8 vCPU-hours.", "These runs were for 3 cuts of its faces together."]}}